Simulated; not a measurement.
{"formula": "Sc2S3", "space_group": "C2/m", "property": "point defect", "of": {"defect": "interstitial Sc"}, "method": {"name": "r²SCAN supercell at one k-point, searched from several starting structures in PBEsol, corrected for its size, and set against HSE06's band edges", "program": "VASP 6.6.1, with our DFT code for the band edges and the permittivity, and pydefect 0.10.1 for the correction"}, "notes": ["Charges from +3 to −3 were calculated, in a supercell of 50 atoms whose images lie 10.4 Å apart. There, at one mean-value k-point, away from Γ, VASP relaxed 20 defect structures with PBEsol, and then, with r²SCAN, the best at each charge that the defect held. A relaxation stops, often at its first step in the second functional, once it is predicted to gain under 4 meV more in the first or 8 meV in the second, and that gain is counted. One that runs out of steps may have up to 50 meV left. The size correction (after Kumagai and Oba) uses a static permittivity of 20 to 22 by axis.", "Where Sc has a partly filled d or f shell, its levels are less sure, since r²SCAN misplaces such a shell.", "Only its likeliest places were calculated, so a lower one may have been missed. Only the nearest neighbours are listed, so longer bonds may be left out.", "The remaining notes are on the crystal's structure and ground state.", "The gap in r²SCAN is typically 20 to 30% too narrow, by our tests."], "caution": "Some of these results are doubtful; see the notes after them.", "structure": {"cell": {"a": 6.404, "b": 11.076, "c": 6.37, "beta": 109.55}, "sites": [["Sc", "2a", 0, 0, 0], ["Sc", "2d", 0, 0.5, 0.5], ["Sc", "4g", 0, 0.3328, 0], ["S", "4i", 0.2622, 0, 0.7556], ["S", "8j", 0.2487, 0.338, 0.7595]], "relaxed_in": "r²SCAN", "starting_structure": "a calculated one from the Materials Project"}, "values": {"host_band_gap_eV": 1.92, "stable_charges": [3, 2, 1, 0], "transition_levels": [{"charges": "+3/+2", "above_valence_band_eV": 1.78, "below_conduction_band_eV": 0.14, "kind": "shallow donor"}, {"charges": "+2/+1", "above_valence_band_eV": 1.86, "below_conduction_band_eV": 0.06, "kind": "shallow donor"}, {"charges": "+1/0", "above_valence_band_eV": 1.9, "below_conduction_band_eV": 0.01, "kind": "shallow donor"}], "formation_energy_with_fermi_level_at_valence_band_top_eV": {"+3": -4.84, "+2": -3.06, "+1": -1.21, "0": 0.69}, "formation_energy_with_fermi_level_in_mid_gap_eV": -1.97, "growth_for_these_energies": {"favours_the_defect": "most", "chemical_potentials_from_elements_at_0_K_eV": {"Sc": -2.69}, "in_equilibrium_with": ["solid Sc₃S₄ (structure by analogy)"]}, "opposite_growth": {"chemical_potentials_from_elements_at_0_K_eV": {"Sc": -5.48}, "in_equilibrium_with": ["elemental S"], "adds_to_formation_energy_eV": 2.79}}, "ground_state": {"method": "r²SCAN", "program": "our DFT code", "energy_above_hull_meV_per_atom": 0, "magnetic_order": "none"}, "notes_on_the_results": {"notes": ["Aligned by the mean electrostatic potential, HSE06's valence-band top lies 0.30 eV below r²SCAN's, and its conduction-band bottom 0.29 eV above r²SCAN's, whose gap is 1.33 eV with the supercell's settings. Unless it is said below, a deep level stays put while those edges move, so its depth changes by that edge's shift.", "The level (+3/+2) is shallow: no deeper state of its electron was found by a search that began in PBEsol, and a hydrogen-like model with a calculated band mass of 0.47 free-electron masses binds it by roughly 0.14 eV. The level (+2/+1) is shallow: no deeper state of its electron was found by a search that began in PBEsol, and a hydrogen-like model with a calculated band mass of 0.47 free-electron masses binds it by roughly 0.06 eV. The level (+1/0) is shallow: no deeper state of its electron was found by a search that began in PBEsol, and a hydrogen-like model with a calculated band mass of 0.47 free-electron masses binds it by roughly 0.015 eV.", "At a charge of +3, it has 6 S at 2.57 to 2.60 Å.", "From its element at 0 K, whatever else that would form, it costs 2.69 eV less.", "These further numbers aren't settled. A state at a charge of +1 isn't counted, since some of the charge is in a band. If it is counted, then by r²SCAN's own states, at +3, +1 and −1, (+3/+1) lies 0.11 eV below the conduction-band bottom. A carrier in a wide orbital is counted from its band edge there, and moves with it from r²SCAN to HSE06. The energy of so spread an electron depends on the cell. At its one k-point, the perfect crystal's lowest empty level lies 0.26 eV above the conduction-band bottom.", "With the Fermi level at the valence-band top, the formation energy is 2.94 eV at a charge of −1. By these runs that charge is never stable, and in a larger cell the defect may not keep it.", "With the Fermi level less than 1.61 eV above the valence-band top its energy is below zero, so it would form until it had pushed the Fermi level back.", "Another form of this crystal is 4 meV per atom lower, so this one may be unstable to a distortion that this supercell can't hold."], "on_the_method": {"known_error": "This sort of defect wasn't checked systematically, but donors' levels deeper than 0.1 eV were 0.4 eV from measured ones on average, and anion vacancies' 0.6 eV; formation energies were 0.5 eV off for Schottky and Frenkel pairs, nearly all in halides, and a like calculation of neutral oxygen vacancies was 0.8 eV off."}}, "run_times": {"this_property": ["Our DFT code, r²SCAN single point (10 atoms, 36 k-points): 8 s on 4 vCPUs (AMD EPYC).", "Our DFT code, HSE06 single point with band energies (10 atoms, 80 k-points, bands at 2 k-points): 86 s on 16 vCPUs (AMD EPYC).", "Our DFT code, r²SCAN single point with band energies (10 atoms, 100 k-points, bands at 4 k-points): 8 s on 4 vCPUs (AMD EPYC).", "Our DFT code, r²SCAN DFPT Γ-point phonons, permittivity and Born charges with their ground state (10 atoms, 80 k-points, further k-points of its own for the field's response): 44 s on 16 vCPUs (AMD EPYC).", "pydefect, finite-size charge corrections, 22 runs: 2 to 3 s each on 4 vCPUs (AMD EPYC), summing to 47 s.", "Its runs, timed or not, include those on the perfect crystal, and any on an element, but not those behind its hull of competing phases."]}}